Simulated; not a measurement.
{"formula": "AgBiW2O8", "space_group": "I-4", "property": "surface energy and band edges", "of": {"face": "(1 0 1)", "terminations": ["BiO, with O at 0.45 Å beneath it as cut", "AgO, with O at 0.44 Å beneath it as cut"]}, "method": {"name": "r²SCAN on a slab", "program": "dft"}, "notes": ["The cut breaks 8.9 Ag–O (2.52 to 2.55 Å) and 8.9 Bi–O (2.45 to 2.48 Å) bonds per nm², for the two new faces together.", "The slab's two sides differ, so its energy and stress are their means, and any pair of numbers is in the order of the terminations.", "The slab is bare and stoichiometric. A learned potential (PET-OMat) chose its cut.", "The values leave out spin–orbit coupling.", "The remaining notes are on the crystal's structure and ground state.", "r²SCAN puts Cu's and Ag's filled d levels too high, so such a compound's gap is typically 0.8 to 1.5 eV too narrow, and can close.", "With spin–orbit coupling a gap in r²SCAN is usually too narrow, so it needn't be nearer the real one than the gap without."], "caution": "Some of these results are doubtful; see the notes after them.", "structure": {"cell": {"a": 5.311, "c": 11.467}, "sites": [["Ag", "2a", 0, 0, 0], ["Bi", "2c", 0, 0.5, 0.25], ["W", "2b", 0, 0, 0.5], ["W", "2d", 0, 0.5, 0.75], ["O", "8g", 0.1457, 0.237, 0.4116], ["O", "8g", 0.1592, 0.7371, 0.8331]], "relaxed_in": "r²SCAN", "starting_structure": "a calculated one from the Open Quantum Materials Database", "slab": {"atoms": 60, "thickness_A": 24.1, "surface_cell": {"a": 5.31, "b": 6.85, "gamma": 112.8}}}, "values": {"mean_surface_energy_J_per_m2": null, "ionisation_energy_eV": null, "electron_affinity_eV": null}, "ground_state": {"method": "r²SCAN", "program": "dft", "energy_above_hull_meV_per_atom": 11, "magnetic_order": "none"}, "notes_on_the_results": {"notes": ["As cut, the slab has an electric field inside, from a polar cut or from charge that passes between its sides, and it wasn't relaxed. Another termination of this face needn't have one. Such a field tilts a slab's levels, and makes its energy depend on its thickness. So its figures are unreliable, and none is given as a value.", "The remaining notes are on the crystal's structure and ground state.", "The crystal lies 11 meV per atom above another structure of this formula, one from the Materials Project in space group C2/m."], "on_the_method": {"known_error": "None applies, since it gives no value."}}, "run_times": {"this_property": ["The learned potential PET-OMat, first guess at the structure, which DFT may not use (12 atoms): 11 s on 4 vCPUs (AMD EPYC).", "The learned potential PET-OMat, screening and relaxations of candidate slabs, 5 runs (at most 128 atoms): from 65 s (1 face) to 11 min (12 faces) on 16 vCPUs, summing to 21 min.", "r²SCAN single point, 20 runs: from 15 s (48 atoms, 4 k-points, cell with vacuum) to 11 min (96 atoms, 48 k-points, cell with vacuum) on 16 vCPUs, summing to 51 min.", "r²SCAN single point, 5 runs (12 atoms): from 12 s (63 k-points) to 20 s (80 k-points) on 4 vCPUs (Intel Xeon), summing to 83 s.", "r²SCAN relaxation in a fixed cell, 2 runs (9 k-points, cell with vacuum): 45 s (48 atoms, 8 steps) and 2.0 min (72 atoms, 9 steps) on 16 vCPUs (Intel Xeon).", "r²SCAN single point with band energies (72 atoms, 9 k-points, bands at 20 k-points, cell with vacuum): 2.2 min on 16 vCPUs (Intel Xeon).", "r²SCAN single point with band energies, 2 runs (12 atoms, bands at 1 k-point): 10 s (75 k-points) and 10 s (4×4×4 k-mesh) on 4 vCPUs (Intel Xeon).", "HSE06 single point with band energies (12 atoms, 75 k-points, bands at 5 k-points): 32 s on 16 vCPUs (Intel Xeon).", "HSE06 single point (48 atoms, 4 k-points, cell with vacuum): 1.8 min on 16 vCPUs (Intel Xeon).", "Together these used 21 vCPU-hours.", "These runs were for 7 cuts of its faces together."]}}